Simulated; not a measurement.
{"title": "First ligand exchange, on hydroxylated bixbyite In₂O₃(111), with 3.4 bridging OH per nm²: WF₆ binds at O–H and loses F as HF", "sort": "first ligand exchange", "process": "Steps of this sort occur in a precursor's half-cycle of atomic layer deposition. These molecules and this surface are one of many combinations that were calculated for comparison, and need not be a working process.", "equation": "O–H* + WF₆ → O–WF₅* + HF", "notation": "A star marks what is bound to the surface.", "surface": "hydroxylated bixbyite In₂O₃(111), with 3.4 bridging OH per nm²", "molecules": ["WF₆, tungsten hexafluoride", "HF, hydrogen fluoride"], "series": [{"series": "on several surfaces: WF₆ binds at X–H and loses F as HF", "what_changes": "the surface", "here": "hydroxylated bixbyite In₂O₃(111), with 3.4 bridging OH per nm²"}], "method": {"slab": "The slab was cut from the bulk crystal, with 3 trilayers, of which the lowest is held. Water was split on it, at places that were sought with the learned potential PET-MAD and ranked in r²SCAN+rVV10. Its back has the same ending, which is held too. The cell has r²SCAN+rVV10's own lattice constants. For this record DFT relaxed all but the 49 held atoms of the slab's 138 (In₄₈H₁₂O₇₈), in a periodic cell of 14.32 by 14.32 Å at 120° (1.78 nm²) that is 27.5 Å high.", "dft": "Plane-wave PAW DFT in our DFT code, with a cutoff of 570 eV (around which the plane waves fade out), the Γ point alone, Gaussian smearing of 0.01 eV and a dipole correction. Each gas is one molecule in a box, at the same cutoff. Structures were converged on r²SCAN+rVV10's own forces, to 0.03 eV/Å unless a doubt says otherwise, by our optimiser, in which a learned potential only chooses the next point. Each energy is then a single point with a search for lower electronic states, magnetic ones included. The values in HSE06-D3(BJ), rev-vdW-DF2, RPBE and ωB97M-V are such single points on r²SCAN+rVV10's structures, and not those methods' own minima or saddles. RPBE has no dispersion term, so can put a state that dispersion binds, as it does a large adsorbed molecule, far too high.", "search": "Paths were searched with the potential PET-MAD (PET-MAD-S 1.6, learned from r²SCAN without spin), with D3(BJ) added. From 28 choices of reacting atoms it relaxed 380 poses with the bonds half made, tried to climb from 59 of them to saddles, and drove the bonds from 30 other starts, and found 27 paths, repeats included. The choices were of these sorts: at an OH bonded to two In, with that group's own hydrogen; at an OH bonded to three In, with that group's own hydrogen; at an OH bonded to three In, with the proton of a neighbour, an OH bonded to three In; at an OH bonded to three In, with the proton of a neighbour, an OH bonded to two In; at an OH bonded to two In, with the proton of a neighbour, an OH bonded to three In; at an O atom bonded to three In, with the proton of a neighbour, an OH bonded to two In; at an OH bonded to two In, with that group's own hydrogen, from a start that also touches an O atom bonded to four In; at an OH bonded to three In, with that group's own hydrogen, from a start that also touches an OH bonded to three In; and 2 more. A second learned potential made 192 further searches for saddles and relaxed 200 poses of the adsorbed gas. The path that is given began as the second potential's proposal. 10 of the lowest paths were then tried in DFT. The record gives one that runs downhill from the gas if there is one, and otherwise the lowest, preferring those without side reactions. Each saddle has a negative curvature in DFT, and was followed down on both sides. A lower path, or another reaction altogether, may exist. Any barrier between the gas and the path's start wasn't searched for in DFT.", "zero_point_terms": "They are harmonic, from the vibrations of 15 atoms at and around the reacting bonds, with all the others held. Each is for r²SCAN+rVV10's own states, and needn't suit a method whose value is between others. ", "warnings": "The optimiser's points go through the program's interface for dynamics, which can warn of a trajectory's energy whenever the search jumps to an unrelated structure. A real change of electronic state at a given structure shows against its single point, and is then listed as a doubt."}, "known_errors": ["This sort of step missed our check against measurements. Against 4 measured apparent activation energies, of silanes with silica's OH and of water with Al–CH₃, with zero-point terms added, r²SCAN+rVV10 was off by 0.27 eV on average (31% of their mean size), and too low in 2. On the same structures the error was 0.26 eV (30%) in HSE06-D3(BJ), 0.28 eV (33%) in rev-vdW-DF2, 0.48 eV (56%) in RPBE. Of 5 differences over 0.3 eV between those cases, r²SCAN+rVV10 had the right sign in 3, and was off by 0.45 eV (55%) on average. One reference was measured in supercritical CO₂, and one is our slope through two measured rates. No barrier of a metal precursor, or on a nitride, was checked. As a rough test of energies, one molecule's ligand exchanges in r²SCAN+rVV10 released this share of a whole cycle's measured heat, which includes the film's condensation: 72% for Al₂O₃.", "In 97 random steps of this kind, searched with one potential, a second search with twice the tries found a path more than 0.1 eV lower, or one with no barrier, in 16, where barriers averaged 0.9 eV. Three slower ones hadn't ended, and neither search can find a mechanism that wasn't among its routes.", "On our structures, mostly of non-metals, VASP's single points repeated 133 of r²SCAN+rVV10's barriers to 0.008 eV on average (1% of their mean size), and 159 reaction energies to 0.012 eV (1%). A finer k-mesh moved such values by under 0.01 eV on average (under 1%), and by 0.17 eV at most.", "Energies are electronic ones, extrapolated to no smearing, with no zero-point, thermal or entropy terms and no spin–orbit coupling. They hold for this slab and coverage, and the slab's size wasn't varied for this case."], "doubts": ["Some of these results are doubtful; see the notes after them."], "reacting_bonds": {"site_and_mechanism": "at an OH bonded to two In, with the proton of a neighbour, an OH bonded to three In", "bonds_to_form": ["H134–F141", "W139–O130"], "bonds_to_break": ["O128–H134"], "bonds_free_to_break_or_stay": ["W139–F141"]}, "outcome": "One saddle was found on the path. The path's largest rise is from the path's start to the products apart.", "values": [{"quantity": "barrier", "definition": "The energy of the saddle less that of the path's start.", "eV": null}, {"quantity": "saddle's energy from the gas", "definition": "The energy of the saddle less that of the reactants apart. It's negative where the saddle lies below the gas's level.", "eV": null}, {"quantity": "reverse barrier", "definition": "The energy of the saddle less that of the path's end.", "eV": null}, {"quantity": "largest rise", "definition": "Each method's own largest rise from one state to a later one, between the reactants and the products, among the states that it calculated. In r²SCAN+rVV10 it's from the path's start to the products apart.", "eV": {"r²SCAN+rVV10": 1.26, "HSE06-D3(BJ)": 0.95, "rev-vdW-DF2": 0.91, "RPBE": 0.54, "ωB97M-V": 1.21}, "agreement": "The slab's 4 methods with dispersion span 0.35 eV, or 28% of r²SCAN+rVV10's value.", "zero_point_term_to_add_eV": {"r²SCAN+rVV10": -0.12}}, {"quantity": "adsorption energy", "definition": "The energy of the path's start less that of the reactants apart. It's negative where the gas binds. The value includes a change of the surface's own, in which In109–O130 and O130–H138 parted. Only places near the reacting sites were searched.", "eV": {"r²SCAN+rVV10": -2.3, "HSE06-D3(BJ)": -2.2, "rev-vdW-DF2": -1.58, "RPBE": -0.27, "ωB97M-V": -2.35}, "agreement": "The slab's 4 methods with dispersion agree on the sign, and span 0.77 eV, or 33% of r²SCAN+rVV10's value. RPBE, without dispersion, has the same sign as r²SCAN+rVV10.", "zero_point_term_to_add_eV": {"r²SCAN+rVV10": 0.09}}, {"quantity": "reaction energy", "definition": "The energy of the products apart less that of the reactants apart. It's negative where the step releases energy. The surface after was relaxed from this path's end, and may not be in its lowest form.", "eV": {"r²SCAN+rVV10": -1.04, "HSE06-D3(BJ)": -1.3, "rev-vdW-DF2": -0.76, "RPBE": -0.25, "ωB97M-V": -1.14}, "agreement": "The slab's 4 methods with dispersion agree on the sign, and span 0.54 eV, or 52% of r²SCAN+rVV10's value. RPBE, without dispersion, has the same sign as r²SCAN+rVV10.", "zero_point_term_to_add_eV": {"r²SCAN+rVV10": -0.04}}, {"quantity": "reaction energy to the lowest product found", "definition": "The same equation's energy, to the lowest product of a separate search over sites and conformers, which a learned potential proposed and DFT relaxed. No path to that product was calculated. This case's series take this value. Its route or site, before it relaxed: at an OH bonded to two In, with that group's own hydrogen. In it O130 is bonded to W139 and In115; W139 is bonded to O130, F145, F143, F140, F144 and F142.", "eV": {"r²SCAN+rVV10": -1.43, "HSE06-D3(BJ)": -1.72, "rev-vdW-DF2": -1.11, "RPBE": -0.53, "ωB97M-V": -1.56}, "agreement": "The slab's 4 methods with dispersion agree on the sign, and span 0.61 eV, or 43% of r²SCAN+rVV10's value. RPBE, without dispersion, has the same sign as r²SCAN+rVV10."}, {"quantity": "reaction energy before anything leaves", "definition": "The energy of the path's end less that of the reactants apart.", "eV": {"r²SCAN+rVV10": -2.08, "HSE06-D3(BJ)": -2.25, "rev-vdW-DF2": -1.67, "RPBE": -0.79, "ωB97M-V": -2.06}, "agreement": "The slab's 4 methods with dispersion agree on the sign, and span 0.58 eV, or 28% of r²SCAN+rVV10's value. RPBE, without dispersion, has the same sign as r²SCAN+rVV10.", "zero_point_term_to_add_eV": {"r²SCAN+rVV10": 0.0}}, {"quantity": "desorption energy of what leaves", "definition": "The energy of the products apart less that of the path's end. It includes the surface's relaxation afterwards, and no barrier to it was searched for.", "eV": {"r²SCAN+rVV10": 1.04, "HSE06-D3(BJ)": 0.95, "rev-vdW-DF2": 0.91, "RPBE": 0.54, "ωB97M-V": 0.93}, "agreement": "The slab's 4 methods with dispersion agree on the sign, and span 0.13 eV, or 12% of r²SCAN+rVV10's value. RPBE, without dispersion, has the same sign as r²SCAN+rVV10.", "zero_point_term_to_add_eV": {"r²SCAN+rVV10": -0.04}}], "notes": ["No rate is given, since the barrier or the vibrations that were calculated don't support one."], "states": {"about": "All of these are r²SCAN+rVV10's, unless a key names another method. An atom's number is its place in the cell, and a bonded neighbour is any atom within about 1.3 times the sum of the covalent radii, which at a saddle can be a mere contact. Energies count from the surface before the step, with any arriving gas far away. An imaginary wavenumber is from DFT's curvature along a direction that the optimiser's model gave, so its size is a lower limit. Stiff vibrations are the harmonic ones above 1300 cm⁻¹, of the atoms around the reacting bonds alone. A slab's gap and edges are those of the whole thin slab at its k-points, surface states and underside included, so they aren't the material's own. Where a molecule has no bound empty level, its LUMO is a state of its box. The dipole is the whole cell's, and is positive where its positive end is on top.", "in_order": [{"state": "the surface before the step", "is": "a minimum", "lengths_Å": {"O128–H134": 0.96}, "stiff_vibrations_per_cm": [3812, 3833], "bonded_neighbours_Å": {"O128": "H134 0.96, In108 2.28, In115 2.31, In105 2.43", "O130": "H138 0.96, In115 2.25, In109 2.29", "H134": "O128 0.96"}, "bader_charges_e": {"O128": -1.26, "O130": -1.25, "H134": 0.57}, "gap_eV": {"r²SCAN+rVV10": 1.77, "HSE06-D3(BJ)": 2.74}, "band_edges_from_the_vacuum_eV": {"r²SCAN+rVV10": {"highest_filled": -5.77, "lowest_empty": -4.0}, "HSE06-D3(BJ)": {"highest_filled": -6.43, "lowest_empty": -3.69}}, "dipole_e_Å": 0.02}, {"state": "the arriving gas", "is": "a molecule of WF₆", "lengths_Å": {"W139–F141": 1.84}, "bonded_neighbours_Å": {"W139": "F145 1.84, F144 1.84, F143 1.84, F140 1.84, F141 1.84, F142 1.84", "F141": "W139 1.84"}, "bader_charges_e": {"W139": 3.51, "F141": -0.58}, "homo_lumo_gap_eV": {"r²SCAN+rVV10": 5.94, "HSE06-D3(BJ)": 7.39}}, {"state": "the path's start", "is": "a minimum", "energy_eV": -2.3, "lengths_Å": {"H134–F141": 2.69, "W139–O130": 1.78, "O128–H134": 0.97, "W139–F141": 1.88}, "stiff_vibrations_per_cm": [3598, 3744], "bonded_neighbours_Å": {"O128": "H134 0.97, In108 2.21, In115 2.29, In105 2.31", "O130": "W139 1.78, In115 2.27", "H134": "O128 0.97", "W139": "O130 1.78, F144 1.85, F141 1.88, F142 1.88, F145 1.97, F140 2.01, F143 2.11", "F141": "W139 1.88"}, "bader_charges_e": {"O128": -1.27, "O130": -1.06, "H134": 0.61, "W139": 3.37, "F141": -0.63, "sum over the atoms from the gas": -0.64}, "gap_eV": {"r²SCAN+rVV10": 1.79, "HSE06-D3(BJ)": 2.76}, "dipole_e_Å": -1.17, "other_bonds_since_the_reactants": "In109–F140, In114–F145, In115–F143 and O124–H138 formed, and In109–O130 and O130–H138 parted"}, {"state": "the saddle", "is": "a saddle", "energy_eV": -1.37, "lengths_Å": {"H134–F141": 1.08, "W139–O130": 1.77, "O128–H134": 1.29, "W139–F141": 2.56}, "angles_deg": {"O128–H134–F141": 175, "W139–F141–H134": 112, "F141–W139–O130": 72}, "imaginary_wavenumber_per_cm": 147, "stiff_vibrations_per_cm": [1310, 1439, 3497], "bonded_neighbours_Å": {"O128": "In108 2.15, In115 2.19, In105 2.27", "O130": "W139 1.77, In115 2.17", "H134": "F141 1.08", "W139": "O130 1.77, F144 1.83, F140 1.86, F142 1.89, F143 1.90, F145 2.02", "F141": "H134 1.08"}, "bader_charges_e": {"O128": -1.28, "O130": -1.04, "H134": 0.69, "W139": 3.38, "F141": -0.76}, "gap_eV": {"r²SCAN+rVV10": 1.73, "HSE06-D3(BJ)": 2.71}, "dipole_e_Å": -1.42, "other_bonds_since_the_reactants": "In114–F145 and O124–H138 formed, and In109–O130 and O130–H138 parted"}, {"state": "the path's end", "is": "a minimum", "energy_eV": -2.08, "lengths_Å": {"H134–F141": 1.06, "W139–O130": 1.75, "O128–H134": 1.33, "W139–F141": 4.78}, "stiff_vibrations_per_cm": [1697, 3655], "bonded_neighbours_Å": {"O128": "In115 2.15, In108 2.16, In105 2.24", "O130": "W139 1.75, In115 2.22", "H134": "F141 1.06", "W139": "O130 1.75, F143 1.84, F144 1.84, F142 1.88, F145 1.93, F140 1.94", "F141": "H134 1.06"}, "bader_charges_e": {"O128": -1.27, "O130": -1.0, "H134": 0.69, "W139": 3.37, "F141": -0.8}, "gap_eV": {"r²SCAN+rVV10": 1.74, "HSE06-D3(BJ)": 2.72}, "dipole_e_Å": -1.14, "other_bonds_since_the_reactants": "In109–F140, In114–F145 and O124–H138 formed, and In109–O130 and O130–H138 parted"}, {"state": "the surface after the step", "is": "a minimum", "lengths_Å": {"W139–O130": 1.75}, "stiff_vibrations_per_cm": [3660], "bonded_neighbours_Å": {"O128": "In108 2.09, In115 2.11, In105 2.18", "O130": "W139 1.75, In115 2.22", "W139": "O130 1.75, F144 1.84, F143 1.84, F142 1.89, F145 1.92, F140 1.94"}, "bader_charges_e": {"O128": -1.24, "O130": -0.99, "W139": 3.37}, "gap_eV": {"r²SCAN+rVV10": 1.71, "HSE06-D3(BJ)": 2.69}, "band_edges_from_the_vacuum_eV": {"r²SCAN+rVV10": {"highest_filled": -6.53, "lowest_empty": -4.83}, "HSE06-D3(BJ)": {"highest_filled": -7.25, "lowest_empty": -4.56}}, "dipole_e_Å": -0.84, "other_bonds_since_the_reactants": "In109–F140, In114–F145 and O124–H138 formed, and In109–O130 and O130–H138 parted"}, {"state": "the leaving gas", "is": "a molecule of HF", "lengths_Å": {"H134–F141": 0.92}, "stiff_vibrations_per_cm": [4092], "bonded_neighbours_Å": {"H134": "F141 0.92", "F141": "H134 0.92"}, "bader_charges_e": {"H134": 0.72, "F141": -0.72}, "homo_lumo_gap_eV": {"r²SCAN+rVV10": 9.74, "HSE06-D3(BJ)": 10.74}}]}, "structures": {"about": "Positions in Å of the reacting groups and the atoms that hold them, with the vacuum along +z. The slab is periodic in its plane, so two bonded atoms may be printed a cell apart. The minima and saddles are r²SCAN+rVV10's.", "the path's start": "In105 5.38 9.38 14.09; In108 7.17 12.37 14.20; In109 -0.02 12.43 14.37; In114 1.63 15.33 14.52; In115 3.79 12.49 14.44; O128 5.56 11.33 15.31; O130 2.47 11.23 15.79; H134 5.42 11.35 16.27; W139 2.15 12.09 17.32; F140 0.28 12.11 16.59; F141 3.48 11.04 18.12; F142 2.44 13.27 18.75; F143 3.98 12.95 16.70; F144 1.13 11.02 18.43; F145 1.81 13.85 16.49", "the saddle": "In105 5.37 9.46 14.18; In108 7.13 12.36 14.26; In109 -0.02 12.45 14.24; In114 1.65 15.33 14.57; In115 3.82 12.51 14.33; O128 5.48 11.44 15.29; O130 2.72 12.11 16.16; H134 5.20 11.54 16.54; W139 2.64 12.92 17.73; F140 0.82 12.59 17.83; F141 4.88 11.69 17.57; F142 2.42 14.07 19.21; F143 4.16 14.03 17.45; F144 2.81 11.54 18.92; F145 1.87 14.49 16.72", "the path's end": "In105 5.38 9.46 14.18; In108 7.14 12.36 14.17; In109 -0.04 12.44 14.29; In114 1.65 15.35 14.52; In115 3.85 12.49 14.43; O128 5.53 11.42 15.24; O130 3.05 12.35 16.49; H134 6.03 11.86 16.39; W139 1.88 12.82 17.70; F140 0.52 12.15 16.48; F141 6.60 12.38 17.12; F142 0.36 13.44 18.63; F143 3.03 13.55 18.93; F144 1.81 11.23 18.62; F145 1.76 14.55 16.85"}, "notes_on_the_results": {"doubts": ["By the path's start, O130–H138 parted too. The equation doesn't show that, and the energies include it."]}, "run_times": ["search for the step's paths with the learned potential PET-MAD and D3(BJ), 2 runs (145 atoms): 8,947 to 12,828 s each on 16 vCPUs (AMD EPYC).", "first guesses at the step's saddles with the learned potential PET-MAD and D3(BJ), 2 runs (145 atoms): 468 to 877 s each on 16 vCPUs (AMD EPYC, Intel Xeon).", "searches for saddles and their ends with a learned potential, and not DFT, 6 runs (145 atoms): 23 to 728 s each on one shared H100.", "turning groups about their bonds, with no energies, 2 runs: 4 s each on 4 vCPUs (AMD EPYC, Intel Xeon).", "relaxations with a learned potential, and not DFT, 3 runs (143 to 145 atoms): 18 to 59 s each on one shared H100.", "checks of the proposed structures with the learned potential PET-MAD and D3(BJ), 3 runs (145 atoms): 45 to 820 s each on 8 vCPUs (AMD EPYC, Intel Xeon).", "r²SCAN+rVV10 relaxation in our DFT code, with the learned potential PET-MAD choosing the steps, 15 runs (138 to 145 atoms): 67 to 251 s each on 16 vCPUs (AMD EPYC, Intel Xeon).", "r²SCAN+rVV10 single point in our DFT code, with a search for lower electronic states, 18 runs (138 to 145 atoms): 87 to 523 s each on 16 vCPUs (AMD EPYC, Intel Xeon).", "r²SCAN+rVV10 relaxation of a molecule in our DFT code, with the learned potential PET-MAD choosing the steps, 3 runs (2 to 7 atoms): 12 to 62 s each on 8 vCPUs (AMD EPYC, Intel Xeon).", "r²SCAN+rVV10 single point of a molecule in our DFT code, with a search for lower electronic states, 3 runs (2 to 7 atoms): 15 to 31 s each on 8 vCPUs (AMD EPYC).", "r²SCAN+rVV10 search for saddles and their ends in our DFT code, with the learned potential PET-MAD choosing the steps, 2 runs (145 atoms): 2,360 to 10,904 s each on 16 vCPUs (AMD EPYC).", "search for the lowest product with the learned potential PET-MAD and D3(BJ) (145 atoms): 674 s on 16 vCPUs (AMD EPYC).", "rev-vdW-DF2 single point of a molecule in our DFT code, with a search for lower electronic states, 3 runs (2 to 7 atoms): 9 to 14 s each on 8 vCPUs (AMD EPYC).", "RPBE single point of a molecule in our DFT code, with a search for lower electronic states, 3 runs (2 to 7 atoms): 9 to 22 s each on 8 vCPUs (AMD EPYC, Intel Xeon).", "HSE06-D3(BJ) single point of a molecule in our DFT code, with a search for lower electronic states (7 atoms): 12 s on one H200.", "ωB97M-V single point of a molecule in our DFT code, with a search for lower electronic states (7 atoms): 14 s on one H200.", "HSE06-D3(BJ) single point of a molecule in our DFT code, with a search for lower electronic states, 2 runs (2 atoms): 10 to 16 s each on 8 vCPUs (AMD EPYC).", "ωB97M-V single point of a molecule in our DFT code, with a search for lower electronic states, 2 runs (2 atoms): 25 to 40 s each on 8 vCPUs (AMD EPYC).", "rev-vdW-DF2 single point in our DFT code, with a search for lower electronic states, 3 runs (138 to 145 atoms): 53 to 154 s each on 16 vCPUs (AMD EPYC).", "RPBE single point in our DFT code, with a search for lower electronic states, 3 runs (138 to 145 atoms): 41 to 70 s each on 16 vCPUs (AMD EPYC, Intel Xeon).", "HSE06-D3(BJ) single point in our DFT code, with a search for lower electronic states (138 atoms): 15 s on one H200.", "ωB97M-V single point in our DFT code, with a search for lower electronic states (138 atoms): 35 s on one H200.", "HSE06-D3(BJ) single point in our DFT code, with a search for lower electronic states, 2 runs (143 to 145 atoms): 20 s each on one H100.", "ωB97M-V single point in our DFT code, with a search for lower electronic states, 2 runs (143 to 145 atoms): 42 to 45 s each on one H100.", "r²SCAN+rVV10 force constants by finite differences in our DFT code, 8 runs (138 to 145 atoms): 605 to 2,688 s each on 16 vCPUs (AMD EPYC, Intel Xeon).", "r²SCAN+rVV10 force constants by finite differences in our DFT code, 3 runs (2 to 7 atoms): 36 to 131 s each on 8 vCPUs (AMD EPYC, Intel Xeon).", "rev-vdW-DF2 single points on 4 structures in our DFT code, with a search for lower electronic states (145 atoms): 271 s on 16 vCPUs (AMD EPYC).", "RPBE single points on 4 structures in our DFT code, with a search for lower electronic states (145 atoms): 324 s on 16 vCPUs (Intel Xeon).", "HSE06-D3(BJ) single points on 4 structures in our DFT code, with a search for lower electronic states (145 atoms): 89 s on one H100.", "ωB97M-V single points on 4 structures in our DFT code, with a search for lower electronic states (145 atoms): 163 s on one H100."]}